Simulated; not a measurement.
{"formula": "Sr2ZnPtO6", "space_group": "I4/m", "property": "optical response and colour of a metal", "method": {"name": "r²SCAN", "program": "dft", "known_error": "In our tests on 21 metals, its reflectance near 633 nm missed the measured one by 4 percentage points in the median, but by 19 to 28 in copper, TiN and AuAl₂, and in an earlier test by 38 in VN."}, "notes": ["The spectrum is that of independent particles, without local fields or spin–orbit coupling. The free electrons' damping isn't calculated, but taken as 0.1 eV. The transitions between bands are smeared by 0.1 eV, and their lifetimes, which would smooth peaks and dips, are left out.", "A reflectance is a flat surface's at normal incidence, and the colour is that of its mirror reflection in daylight. They and ε are means over polarisations. The film is free-standing and has that mean ε, and the sunlight is AM1.5G. The sphere is far smaller than the wavelength, and a value for a range is a mean over photon energy. The dip is the lowest clear local minimum from 390 to 750 nm, and its place is only rough.", "These are the figures of the magnetic order that is given, and can change much with that order. The plasma energy and colour can be far off if the moments are false.", "The lowest plasmon is taken as the first energy at which ε₁ rises through zero with an ε₂ under 2, or under 5 if that zero is sharp.", "The remaining notes are on the crystal's structure and ground state.", "Without a U, r²SCAN can turn an insulating oxide or halide with moments into a metal.", "The magnetic orders were compared without spin–orbit coupling, which is strong on Pt, and can change which is lowest.", "r²SCAN can give a metal moments that are too large, or that the real one lacks, and can choose the wrong order."], "caution": "The crystal's structure or ground state is in some doubt; see the notes after the results.", "structure": {"cell": {"a": 5.529, "c": 8.111}, "sites": [["Sr", "4d", 0, 0.5, 0.25], ["Zn", "2a", 0, 0, 0], ["Pt", "2b", 0, 0, 0.5], ["O", "4e", 0, 0, 0.2579], ["O", "8h", 0.2083, 0.3026, 0]], "relaxed_in": "r²SCAN", "starting_structure": "a calculated one from the Open Quantum Materials Database"}, "values": {"unscreened_plasma_energy_of_free_electrons_eV": 1.58, "polarisation_of_plasmon_and_onset": "none, as they are those of the mean ε", "lowest_plasmon_eV": null, "interband_onset_eV": null, "reflectance_percent": {"450 nm": 15, "550 nm": 10, "633 nm": 13, "650 nm": 15}, "permittivity_at_633_nm": {"ε1": 2.1, "ε2": 2.5}, "dip_in_reflectance": {"wavelength_nm": 570, "reflectance_percent": 10}, "interband_ε2": {"0.5 eV": 5.5, "0.75 eV": 7.9, "1 eV": 6.5, "1.25 eV": 4.2, "1.5 eV": 4.7, "2 eV": 2.2, "3 eV": 1.2, "5 eV": 3.9}, "colour_CIELAB": {"L*": 40, "a*": 6, "b*": -9, "C*": 11}, "sunlight_absorbed_by_an_opaque_piece_percent": 78, "daylight_through_a_10_nm_film_percent": 83, "width_of_hyperbolic_range_eV": 0.0, "absorption_of_a_small_sphere_in_water_um2_per_um3": {"400 to 700 nm": 8.0, "700 to 1350 nm": 12}, "mean_interband_ε2_from_800_to_2500_nm": 5.9}, "ground_state": {"method": "r²SCAN", "program": "dft", "energy_above_hull_meV_per_atom": 34, "magnetic_order": "ferromagnetic"}, "notes_on_the_results": {"notes": ["The mean ε₁ first rises through zero at 0.81 eV, but with an ε₂ of 7.6 that is too damped to count as a plasmon. The mean ε has no plasmon up to 24 eV.", "Up to 8 eV, the mean ε₂ of the transitions between bands has a local peak of 9.6 at 4.1 eV. It is already over 1 at 0.3 eV, the lowest energy that is looked at, so no onset is given.", "Between 0.5 and 5 eV, a small sphere of it in water absorbs with its most prominent peak at 4.98 eV, where its cross-section for each volume is 60 μm² per μm³ and ε is 0.92 + 4.1i. The sphere's plasmon needs ε₁ near −3.5 and a small ε₂.", "From 0.59 eV to 0.96 eV, ε₁ is negative for one polarisation and positive for another. But to count as hyperbolic it has to be larger in size than ε₂ in both, and no such range is 0.05 eV wide. Within that stretch it comes nearest at 0.88 eV, where ε is 1.9 + 7.7i across c and −1.2 + 4.8i along c.", "The remaining notes are on the crystal's structure and ground state.", "By the formula's charges, its Pt has four 5d electrons, and in an octahedron spin–orbit coupling usually leaves such an ion with no moment (J = 0). So the real crystal may well have no moments on Pt, and no order of them. In our tests K₂OsBr₆ and Ba₂YIrO₆ kept their moments even with the coupling, though both are really non-magnetic (Warzanowski et al., doi:10.1103/PhysRevB.108.125120, 2023; and Hammerath et al., arXiv:1707.06027, 2017)."]}, "run_times": {"this_property": ["r²SCAN single point with independent-particle optics (10 atoms, 1,024 k-points, 99 bands, k·p interpolation between the k-points, spin-polarised): 58 s on 16 vCPUs (AMD EPYC)."]}}